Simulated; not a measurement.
{"formula": "Rb2HoYSe4", "space_group": "P2/m", "property": "band gap", "method": {"name": "HSE06, without phonons or spin–orbit coupling", "program": "our DFT code", "known_error": "In our tests on six semiconductors with 4f electrons in the core, HSE06's gap was narrower than the measured one, mostly an edge of absorption, by 0.35 eV on average and by up to 0.6."}, "notes": ["Real 4f levels can lie within the gap, and absorb light below it.", "Coordinates of k are in the reciprocal axes of the conventional cell.", "The remaining notes are on the crystal's structure and ground state.", "Ho is calculated as trivalent, with its 4f electrons held in the core, so their moment and levels are left out. Its PAW file is pslibrary's, regenerated with an added f projector that was set by agreement with VASP."], "values": {"band_gap_eV": 2.74, "gap_type": "direct", "valence_top_at": "Γ", "conduction_bottom_at": "Γ", "least_direct_gap_eV": 2.74}, "structure": {"cell": {"a": 7.247, "b": 4.184, "c": 8.255, "beta": 107.01}, "sites": [["Rb", "1a", 0, 0, 0], ["Rb", "1e", 0.5, 0.5, 0], ["Ho", "1f", 0, 0.5, 0.5], ["Y", "1g", 0.5, 0, 0.5], ["Se", "2m", 0.2307, 0, 0.6967], ["Se", "2n", 0.2659, 0.5, 0.3026]], "relaxed_in": "r²SCAN+rVV10", "starting_structure": "a calculated one from the Alexandria database"}, "ground_state": {"method": "r²SCAN+rVV10", "program": "our DFT code", "energy_above_hull_meV_per_atom": 0, "band_gap_eV": 2.26, "magnetic_order_without_4f_moments": "none"}, "notes_on_the_results": {"notes": ["The conduction bands are as low at the zone-boundary point k = (0.5, 0.5, −0.5), to within 0.01 eV."]}, "run_times": {"this_property": ["Our DFT code, HSE06 single point with band energies (8 atoms, 48 k-points, bands at 5 k-points): 3.3 min on 16 vCPUs (Intel Xeon)."]}}